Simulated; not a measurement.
{"formula": "Cu(SCN)2", "space_group": "P-1", "property": "band gap", "method": {"name": "HSE06, without phonons or spin–orbit coupling", "program": "dft", "known_error": "In our tests on 44 magnetic insulators of 3d metals, HSE06 missed the measured gap, mostly an edge of absorption, by 0.7 eV on average, and was usually too wide."}, "notes": ["Whether the gap is direct is judged in the zone of the magnetic cell, which is twice as large as the crystal's primitive cell and folds its bands.", "The remaining notes are on the crystal's structure and ground state.", "r²SCAN+rVV10 can choose the wrong magnetic order, or give one to a crystal that really has none."], "structure": {"cell": {"a": 3.829, "b": 5.47, "c": 6.006, "alpha": 79.43, "beta": 85.27, "gamma": 71.05}, "sites": [["Cu", "1a", 0, 0, 0], ["C", "2i", 0.2268, 0.5131, 0.7868], ["N", "2i", 0.1621, 0.7196, 0.8379], ["S", "2i", 0.3232, 0.225, 0.7145]], "relaxed_in": "r²SCAN+rVV10", "starting_structure": "a measured one from the Crystallography Open Database"}, "values": {"band_gap_eV": 2.27, "gap_type": "direct", "least_direct_gap_eV": 2.27, "sizes_of_the_largest_moments_within_atomic_spheres_μB": {"Cu": 0.61}}, "measured": ["The measured optical gap is 1.3 ± 0.1 eV, at an unstated temperature, by diffuse reflectance, on a powder, taken here to be of the form with space group P-1 (Cliffe et al., arXiv:1710.04889, 2017).", "A measured optical gap includes the effect of vibrations, which usually narrow it, by as much as 1 eV in the widest gaps. The exciton's binding lowers it too, and only some calculations include that. It can lie above a calculated one where the gap is indirect or forbidden, or where it is read from a Tauc plot, which depends on the kind of transition that is assumed.", "Measured: band gap 1.3 eV (triclinic chain structure, powder, diffuse reflectance).", "Measured: ordered moment 0.3 μB (triclinic chain structure, for Cu, 1.4 K, powder neutron diffraction).", "Measured: ordered moment 0.3 μB (for Cu, at 1.4 K, by neutron diffraction, on a powder)."], "ground_state": {"method": "r²SCAN+rVV10", "program": "dft", "energy_above_hull_meV_per_atom": 341, "band_gap_eV": 0.9, "magnetic_order": "antiferromagnetic"}, "run_times": {"this_property": ["HSE06 single point with band energies (14 atoms, 36 k-points, bands at 3 k-points, spin-polarised): 5.2 min on 16 vCPUs (Intel Xeon)."]}}